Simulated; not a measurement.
{"formula": "La3CoAl3Ge2", "space_group": "P-62m", "property": "orbital make-up of the electronic states", "method": {"name": "r²SCAN, with Löwdin's projections of the states", "program": "our DFT code", "known_error": "In our tests on 61 crystals, our DFT code and VASP agreed within 0.05 eV on a centre and 1 point on a share nine times in ten, but another choice of orbitals often changes a share by 10 to 60% of itself, and typically moves a centre by 0.1 eV, or by 0.3 for an early metal's d and 0.7 for a metal's p."}, "notes": ["Our DFT code projects the states on free atoms' orbitals, made orthogonal by Löwdin's method, and our own script averages over energy, so counts and shares are approximate.", "A shell's centre is the mean energy of the middle 80% of its filled states, over all its element's atoms, and its marks are the means around their 10% and 90% points. Its count includes its share of the bonds, so a formally empty shell has one too.", "Energies are from the Fermi level, and states are counted down to −12 eV, or −17 for La 5d, Al 3p, Ge 4s and Ge 4p. A shell may have gaps between its marks, so its centre is a mean and needn't be a level. Weight in a distant band can pull a mark far out, and the centre too.", "Densities of states are of both spins, and are converged to about 5%, except beside narrow peaks and in dips. Those at the Fermi level are averaged over about 0.1 eV, so beside a steep edge they take in its tail.", "The rest of the states lies in shells that aren't named, such as most elements' outer s, or in no orbital, as between the atoms. Most metals' empty p shells aren't projected on, so their neighbours' counts and shares take in part of that weight.", "The d shell of La is wide enough to take in part of the neighbours' states, so its weight in the filled states and at the Fermi level can be too high.", "The f shell of La is empty in the free atom, so its count is mixed in from other states, and its weight in the filled states and at the Fermi level depends much on the projection.", "The remaining notes are on the crystal's structure and ground state.", "r²SCAN puts the magnetic metals Cr, Fe and Co too low in energy beside many of their compounds, so one that has been made can seem unstable, most of all where that element is among its competing phases.", "r²SCAN can give a metal moments that are too large, or that the real one lacks, and can choose the wrong order."], "structure": {"cell": {"a": 7.266, "c": 4.365}, "sites": [["La", "3f", 0.4004, 0, 0], ["Co", "1a", 0, 0, 0], ["Al", "3g", 0.7815, 0, 0.5], ["Ge", "2d", "1/3", "2/3", 0.5]], "relaxed_in": "r²SCAN", "starting_structure": "a calculated one from the Alexandria database"}, "values": {"filled_shells": {"La 5d": {"electrons_per_atom": 2.3, "centre_eV": -2.36, "lower_mark_eV": -6.8, "upper_mark_eV": -0.5}, "La 4f": {"electrons_per_atom": 0.2, "centre_eV": -1.68, "lower_mark_eV": -4.4, "upper_mark_eV": -0.5}, "Co 3d": {"electrons_per_atom": 7.8, "centre_eV": -1.81, "lower_mark_eV": -2.9, "upper_mark_eV": -0.8}, "Al 3p": {"electrons_per_atom": 2.0, "centre_eV": -2.92, "lower_mark_eV": -7.5, "upper_mark_eV": -0.8}, "Ge 4s": {"electrons_per_atom": 1.3, "centre_eV": -8.38, "lower_mark_eV": -9.0, "upper_mark_eV": -5.4}, "Ge 4p": {"electrons_per_atom": 2.9, "centre_eV": -2.25, "lower_mark_eV": -5.1, "upper_mark_eV": -1.0}}, "states_at_the_fermi_level_per_eV_per_atom": 0.3, "mean_states_per_eV_per_atom_in_ranges_from_the_fermi_level": {"−1.5 to 0 eV": 0.72, "−0.3 to 0 eV": 0.37, "0 to 0.3 eV": 0.44, "0 to 1.5 eV": 0.59}, "shares_at_the_fermi_level_percent": {"La 5d": 52, "Co 3d": 17, "Al 3p": 15, "Ge 4p": 6, "La 4f": 4, "the rest": 6}, "states_at_the_fermi_level_per_eV_per_atom_of_its_element": {"La 5d": 0.47, "La 4f": 0.039, "Co 3d": 0.48, "Al 3p": 0.13, "Ge 4s": 0.006, "Ge 4p": 0.08}}, "ground_state": {"method": "r²SCAN", "program": "our DFT code", "energy_above_hull_meV_per_atom": 88, "magnetic_order": "antiferromagnetic"}, "notes_on_the_results": {"notes": ["Within 1.5 eV of the Fermi level the density of states, per eV and atom and averaged over about 0.1 eV, is highest (1.40) at −1.35 eV. It stays above half of that from −2.88 to −0.98 eV, which reaches beyond those 1.5 eV. Within 1.5 eV of the Fermi level it is lowest (0.26) at −0.40 eV."]}, "run_times": {"this_property": ["Our DFT code, r²SCAN single point with density of states (18 atoms, 144 k-points, 968-point k-mesh for the density of states, spin-polarised): 97 s on 16 vCPUs (AMD EPYC)."]}}